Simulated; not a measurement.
{"formula": "PuB2C", "space_group": "R-3m", "property": "plasma frequency and Fermi velocity", "method": {"name": "r²SCAN", "program": "The DFT code and BoltzTraP2 26.3.1", "known_error": "In our tests on 28 metals, its plasma frequencies missed the measured ones by 13% in the median and were mostly too high, most of all in the magnets Fe and FeSn, at 1.7 and 2.6 times the measured."}, "notes": ["BoltzTraP2 interpolated the bands from 182 irreducible k-points. The sums over the Fermi surface are at 300 K, without spin–orbit coupling. The plasma frequency is Drude's, unscreened. All electrons are taken to have one mean free path λ, which isn't calculated. Correlations that make electrons heavier are left out.", "In reality an actinide's 5f bands are much changed by spin–orbit coupling and by correlation, which are left out, so these figures are only a rough guide wherever those bands reach the Fermi level.", "These are the figures of the magnetic order that is given, and can change much with that order.", "The remaining notes are on the crystal's structure and ground state.", "A partly filled 5f shell has several states in r²SCAN, and a calculation can end in one that is up to 0.1 eV per atom above the lowest, with another gap and another ranking of the magnetic orders. In our tests, r²SCAN's volumes for metals with moments on plutonium ran from 6% too small to 10% too large.", "The ground state's moments on plutonium are the spins alone, without the orbital moments that spin–orbit coupling brings. The real moments on plutonium, and their order, may be quite different, and in many such metals they vanish.", "DFT can miss strong correlation in the 5f bands of plutonium, so the real states at the Fermi level may be quite different.", "r²SCAN can give a metal moments that are too large, or that the real one lacks, and can choose the wrong order."], "caution": "The crystal's structure or ground state is in some doubt; see the notes after the results.", "structure": {"cell": {"a": 6.586, "c": 11}, "sites": [["Pu", "3a", 0, 0, 0], ["Pu", "6c", 0, 0, 0.3105], ["B", "18g", 0.2738, 0, 0.5], ["C", "9d", 0.5, 0, 0.5]], "relaxed_in": "r²SCAN", "starting_structure": "a calculated one from the Materials Project"}, "values": {"plasma_frequency_eV": 1.74, "rms_fermi_velocity_1e5_m_per_s": 1.54, "resistivity_times_mean_free_path_1e-16_ohm_m2": 32.3, "lowest_plasma_frequency_eV": 1.37, "highest_plasma_frequency_eV": 1.9, "resistivity_times_mean_free_path_along_best_axis_1e-16_ohm_m2": 26.4, "resistivity_times_mean_free_path_along_worst_axis_1e-16_ohm_m2": 58.0, "spin_polarisation_of_current_percent": -51}, "ground_state": {"method": "r²SCAN", "program": "dft", "energy_above_hull_meV_per_atom": 0, "magnetic_order": "ferrimagnetic", "kind_of_order_is_decided_in_this_method": false}, "notes_on_the_results": {"notes": ["The plasma frequency is 1.90 eV in the ab plane and 1.37 along c, with a root mean square of 1.74.", "The resistivity times λ is 26.4 × 10⁻¹⁶ Ω m² in the ab plane and 58.0 along c, with a harmonic mean of 32.3.", "The mean plasma frequency is 0.86 eV for the majority spin and 1.51 eV for the minority spin, which add in squares. In these sums the two spins have 0.38 and 0.18 states per eV and atom, with root-mean-square velocities of 0.92 and 2.36 × 10⁵ m/s. With one relaxation time, the current's spin polarisation is 51%, in favour of the minority spin.", "The remaining notes are on the crystal's structure and ground state.", "The magnetic order is undecided, since most of the net moment is that of Pu spins, alone or in chains or layers, on which the other spins' couplings largely cancel, and no order was obtained that differs only in that these alternate.", "In its magnetic order, a distortion shifts atoms by up to 0.01 Å, which is averaged out in the structure that is given."]}, "run_times": {"this_property": ["r²SCAN single point with band energies, 3 runs (12 atoms, 800 k-points, spin-polarised): from 72 s (bands at 85 k-points) to 2.2 min (bands at 182 k-points) on 16 vCPUs (AMD EPYC), summing to 5.0 min.", "BoltzTraP2, band interpolation and Boltzmann transport, 2 runs (12 atoms): 5 s (9 bands, 85 irreducible k-points) and 5 s (10 bands, 182 irreducible k-points) on 4 vCPUs (Intel Xeon).", "Together these used 80 vCPU-minutes."]}}